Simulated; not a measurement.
{"formula": "Pd2Au7", "space_group": "P-31m", "property": "plasma frequency and Fermi velocity", "method": {"name": "r²SCAN", "program": "The DFT code and BoltzTraP2 26.3.1", "known_error": "In our tests on 28 metals, its plasma frequencies missed the measured ones by 13% in the median and were mostly too high, most of all in the magnets Fe and FeSn, at 1.7 and 2.6 times the measured."}, "notes": ["BoltzTraP2 interpolated the bands from 421 irreducible k-points. The sums over the Fermi surface are at 300 K, without spin–orbit coupling. The plasma frequency is Drude's, unscreened. All electrons are taken to have one mean free path λ, which isn't calculated. Correlations that make electrons heavier are left out."], "values": {"plasma_frequency_eV": 7.17, "rms_fermi_velocity_1e5_m_per_s": 10.5, "resistivity_times_mean_free_path_1e-16_ohm_m2": 10.3, "lowest_plasma_frequency_eV": 7.1, "highest_plasma_frequency_eV": 7.21, "resistivity_times_mean_free_path_along_best_axis_1e-16_ohm_m2": 10.1, "resistivity_times_mean_free_path_along_worst_axis_1e-16_ohm_m2": 10.7}, "structure": {"cell": {"a": 5.002, "c": 7.023}, "sites": [["Pd", "2c", "1/3", "2/3", 0], ["Au", "1a", 0, 0, 0], ["Au", "6k", 0.3357, 0, 0.329]], "relaxed_in": "r²SCAN", "starting_structure": "a calculated one from the Alexandria database"}, "ground_state": {"method": "r²SCAN", "program": "dft", "energy_above_hull_meV_per_atom": 21, "magnetic_order": "none"}, "notes_on_the_results": {"notes": ["The plasma frequency is 7.21 eV in the ab plane and 7.10 along c, with a root mean square of 7.17. On their own k-mesh, these sums have 0.30 states per eV and atom at the Fermi level.", "The resistivity times λ is 10.1 × 10⁻¹⁶ Ω m² in the ab plane and 10.7 along c, with a harmonic mean of 10.3."]}, "run_times": {"this_property": ["r²SCAN single point with band energies (9 atoms, 384 k-points, bands at 69 k-points): 23 s on 4 vCPUs (AMD EPYC).", "r²SCAN single point with band energies, 4 runs (9 atoms, 384 k-points): from 12 s (bands at 421 k-points) to 19 s (bands at 320 k-points) on 16 vCPUs (AMD EPYC), summing to 63 s.", "BoltzTraP2, band interpolation and Boltzmann transport, 3 runs (9 atoms, 5 bands): from 14 s (421 irreducible k-points) to 16 s (69 irreducible k-points) on 4 vCPUs (AMD EPYC), summing to 45 s.", "Together these used 21 vCPU-minutes."]}}